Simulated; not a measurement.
{"formula": "YSc3", "space_group": "P6_3/mmc", "property": "orbital make-up of the electronic states", "method": {"name": "r²SCAN, with Löwdin's projections of the states", "program": "our DFT code", "known_error": "In our tests on 61 crystals, our DFT code and VASP agreed within 0.05 eV on a centre and 1 point on a share nine times in ten, but another choice of orbitals often changes a share by 10 to 60% of itself, and typically moves a centre by 0.1 eV, or by 0.3 for an early metal's d and 0.7 for a metal's p."}, "notes": ["Our DFT code projects the states on free atoms' orbitals, made orthogonal by Löwdin's method, and our own script averages over energy, so counts and shares are approximate.", "A shell's centre is the mean energy of the middle 80% of its filled states, over all its element's atoms, and its marks are the means around their 10% and 90% points. Its count includes its share of the bonds, so a formally empty shell has one too.", "Energies are from the Fermi level, and states are counted down to −17 eV. A shell may have gaps between its marks, so its centre is a mean and needn't be a level. Weight in a distant band can pull a mark far out, and the centre too.", "Densities of states are of both spins, and are converged to about 5%, except beside narrow peaks and in dips. Those at the Fermi level are averaged over about 0.1 eV, so beside a steep edge they take in its tail.", "The rest of the states lies in shells that aren't named, such as most elements' outer s, or in no orbital, as between the atoms. Most metals' empty p shells aren't projected on, so their neighbours' counts and shares take in part of that weight.", "The d shells of Y and Sc are wide enough to take in part of the neighbours' states, so their weight in the filled states and at the Fermi level can be too high.", "The remaining notes are on the crystal's structure and ground state.", "r²SCAN can give a metal moments that are too large, or that the real one lacks, and can choose the wrong order."], "structure": {"cell": {"a": 6.766, "c": 5.459}, "sites": [["Y", "2c", "1/3", "2/3", 0.25], ["Sc", "6h", 0.8378, 0.6756, 0.25]], "relaxed_in": "r²SCAN", "starting_structure": "a calculated one from the Alexandria database"}, "values": {"filled_shells": {"Y 4d": {"electrons_per_atom": 2.3, "centre_eV": -1.11, "lower_mark_eV": -2.3, "upper_mark_eV": -0.3}, "Sc 3d": {"electrons_per_atom": 1.8, "centre_eV": -0.93, "lower_mark_eV": -2.0, "upper_mark_eV": -0.2}}, "states_at_the_fermi_level_per_eV_per_atom": 0.84, "mean_states_per_eV_per_atom_in_ranges_from_the_fermi_level": {"−1.5 to 0 eV": 1.2, "−0.3 to 0 eV": 0.83, "0 to 0.3 eV": 0.98, "0 to 1.5 eV": 1.7}, "shares_at_the_fermi_level_percent": {"Sc 3d": 66, "Y 4d": 22, "the rest": 11}, "states_at_the_fermi_level_per_eV_per_atom_of_its_element": {"Y 4d": 0.75, "Sc 3d": 0.74}}, "ground_state": {"method": "r²SCAN", "program": "our DFT code", "energy_above_hull_meV_per_atom": 23, "magnetic_order": "ferromagnetic"}, "notes_on_the_results": {"notes": ["Within 1.5 eV of the Fermi level the density of states, per eV and atom and averaged over about 0.1 eV, is highest (2.32) at +1.35 eV. Within 1.5 eV of the Fermi level it is lowest (0.81) at −0.20 eV."]}, "run_times": {"this_property": ["Our DFT code, r²SCAN single point with density of states (8 atoms, 252 k-points, 1,452-point k-mesh for the density of states, spin-polarised): 26 s on 16 vCPUs (AMD EPYC)."]}}